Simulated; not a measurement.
{"formula": "MgPd9Bi2", "space_group": "P4/mmm", "property": "relaxed structure and formation energy", "method": {"name": "r²SCAN", "program": "dft", "known_error": "On alloys and other crystals with few anions or none in our tests, it missed measured formation enthalpies by 0.05 eV per atom and volumes by 1.5% on average. Its competing phases and elements may have used any of our builds. Put on one zero, their energies agreed within 0.13 meV per atom in nine of ten, but about one magnetic run in fifty ended in another state."}, "notes": ["A learned potential took the relaxation's first steps, and DFT finished it. No distortion of lower symmetry was looked for, except any that an order of spins or orbitals brings, so the crystal may be unstable against one.", "The hull is built from a list of measured and predicted phases of these elements, in the same method. Most of those were relaxed by a learned potential and then loosely by DFT, which in a few left the potential's cell as it was.", "In our tests the cohesive energies of 22 transition metals missed by 0.4 eV per atom on average, and a compound carries its elements' errors in proportion.", "Without spin–orbit coupling, which lowers free atoms of Tl, Pb, Bi and Po, the cohesive energy is too high.", "The states at the Fermi level are averaged over about 0.1 eV.", "A label such as Pd1 counts that element's sites, in the structure's order.", "The formation energy is relative to hcp Mg, fcc Pd (ferromagnetic in r²SCAN, unlike the real metal; the moments lower that metal by about 10 meV per Pd atom) and rhombohedral Bi.", "Our list of phases has no other structure of this formula, so none was compared."], "values": {"formation_energy_eV_per_atom": -0.335, "energy_above_hull_meV_per_atom": 0, "cohesive_energy_eV_per_atom": 3.93, "band_gap_eV": 0.0, "states_at_fermi_level_per_eV_per_atom": 0.23, "unenhanced_sommerfeld_coefficient_mJ_per_K2_per_mol_of_atoms": 0.53, "density_g_per_cm3": 11.73, "volume_Å3_per_atom": 16.52, "magnetic_order": "none", "formation_energy_with_spin_orbit_eV_per_atom": -0.295, "band_gap_with_spin_orbit_eV": 0.0, "states_at_fermi_level_with_spin_orbit_per_eV_per_atom": 0.25, "dimensions_of_bonding": 3, "is_polar": false, "nearest_neighbours_Å": {"Mg–Pd": 2.79, "Pd–Pd": 2.79, "Pd–Bi": 2.83}, "neighbours": {"Mg": "12 Pd (8 at 2.79 and 4 at 2.86 Å) [cuboctahedron]", "Pd1": "8 Pd at 2.79 Å and 4 Mg at 2.86 Å [cuboctahedron]", "Pd2": "8 Pd (4 at 2.85 and 4 at 2.86 Å) and 4 Bi at 2.96 Å [cuboctahedron]", "Pd3": "8 Pd (4 at 2.85 and 4 at 2.94 Å) and 4 Bi at 2.86 Å [cuboctahedron]", "Pd4": "2 Mg at 2.79 Å, 8 Pd (2 at 2.79, 4 at 2.86 and 2 at 2.94 Å) and 2 Bi at 2.83 Å [cuboctahedron]", "Bi": "12 Pd (4 at 2.83, 4 at 2.86 and 4 at 2.96 Å) [cuboctahedron]"}, "shortest_distances_of_other_pairs_Å": {"Mg–Bi": 3.9}, "lowest_mixture_of_other_formulas": [{"formula": "MgPd12Bi3", "space_group": "P4/mmm", "share_of_atoms": 0.667, "formation_energy_eV_per_atom": -0.308, "structure_is_from": "Alexandria"}, {"formula": "MgPd6Bi", "space_group": "P4/mmm", "share_of_atoms": 0.333, "formation_energy_eV_per_atom": -0.375, "structure_is_from": "Alexandria"}], "energy_above_that_mixture_meV_per_atom": -5}, "structure": {"cell": {"a": 4.046, "c": 12.112}, "sites": [["Mg", "1a", 0, 0, 0], ["Pd", "1c", 0.5, 0.5, 0], ["Pd", "2e", 0, 0.5, 0.5], ["Pd", "2h", 0.5, 0.5, 0.3343], ["Pd", "4i", 0, 0.5, 0.1584], ["Bi", "2g", 0, 0, 0.322]], "relaxed_in": "r²SCAN", "before_relaxation": {"source": "a calculated one from the Alexandria database", "space_group": "P4/mmm", "cell": {"a": 4.084, "c": 12.212}, "sites": [["Mg", "1a", 0, 0, 0], ["Pd", "1c", 0.5, 0.5, 0], ["Pd", "2e", 0, 0.5, 0.5], ["Pd", "2h", 0.5, 0.5, 0.3341], ["Pd", "4i", 0, 0.5, 0.1585], ["Bi", "2g", 0, 0, 0.3224]]}}, "notes_on_the_results": {"notes": ["The values with spin–orbit coupling rest on a further run, with no atom moved. All the others leave it out. In our tests on four compounds of Pb, formation energies lay 0.12 eV per atom below measured enthalpies on average without the coupling, and 0.03 below with it. The coupling's change in the states at the Fermi level is only rough, above all near a band's edge, since its tetrahedra aren't corrected for the bands' curvature. The states vary steeply with energy near the Fermi level, so their average can be far from the density at that level itself.", "The relaxed crystal is itself among the listed phases, one from Alexandria.", "No lower state came from starting with parallel spins."]}, "run_times": {"relaxation_and_ground_state": ["The learned potential PET-MAD, first guess at the structure, which DFT may not use (12 atoms): 13 s on 4 vCPUs (AMD EPYC).", "r²SCAN single point, 5 runs (12 atoms): from 11 s (144 k-points, light settings) to 21 s (432 k-points) on 4 vCPUs (AMD EPYC), summing to 78 s.", "r²SCAN relaxation (12 atoms, 243 k-points, 5 steps): 8 s on 16 vCPUs (AMD EPYC).", "r²SCAN single point with band energies (12 atoms, 256 k-points, bands at 115 k-points): 10 s on 16 vCPUs (AMD EPYC).", "r²SCAN single point with density of states (12 atoms, 147 k-points, 1,176-point k-mesh for the density of states): 12 s on 16 vCPUs (AMD EPYC).", "r²SCAN+SOC single point with density of states (12 atoms, 147 k-points, 1,176-point k-mesh for the density of states): 38 s on 16 vCPUs (AMD EPYC).", "Together these used 24 vCPU-minutes."]}}